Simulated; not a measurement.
{"formula": "Cd2RuF8", "space_group": "C2/m", "property": "refractive index and optical absorption", "method": {"name": "r²SCAN by independent particles, moved to HSE06's gap, without excitons, local fields, phonons or spin–orbit coupling", "program": "dft", "known_error": "We have no test on magnets, and in our tests on 54 other crystals with direct gaps over 1.2 eV, it missed the refractive index measured below the gap by 3% on average."}, "notes": ["The onsets share the error of HSE06's gap. In our one test on a magnet of a 4d or 5d metal HSE06's gap was about 2 eV wider than the measured one, and in 44 magnetic insulators of 3d metals it missed by 0.7 eV on average.", "The remaining notes are on the crystal's structure and ground state.", "r²SCAN can choose the wrong magnetic order, or give one to a crystal that really has none."], "caution": "Some of these results are doubtful; see the notes after them.", "values": {"refractive_index_at_long_wavelengths": 1.63, "electronic_permittivity": 2.66, "refractive_index_at_589_nm": 1.66, "refractive_index_at_589_nm_by_polarisation": {"along c": 1.63, "along b": 1.67, "along a": 1.68}, "birefringence_at_long_wavelengths": 0.046, "birefringence_at_589_nm": 0.052, "abbe_number": null, "onset_of_direct_absorption_at_1_per_μm_eV": 2.6, "onset_above_band_gap_eV": 0.01, "onset_of_direct_absorption_at_10_per_μm_eV": 5.79, "direct_absorption_at_589_nm_per_μm": 0, "efficiency_of_an_ideal_solar_cell_0.5_μm_thick_by_direct_absorption_percent": 1.6}, "structure": {"cell": {"a": 9.561, "b": 7.24, "c": 4.45, "beta": 88.96}, "sites": [["Cd", "4i", 0.3621, 0, 0.2463], ["Ru", "2a", 0, 0, 0], ["F", "4i", 0.136, 0, 0.3173], ["F", "4i", 0.4045, 0, 0.7428], ["F", "8j", 0.1136, 0.1911, 0.8233]], "relaxed_in": "r²SCAN", "starting_structure": "a calculated one from the Alexandria database"}, "ground_state": {"method": "r²SCAN", "program": "dft", "energy_above_hull_meV_per_atom": 46, "magnetic_order": "antiferromagnetic", "kind_of_order_is_decided_in_this_method": false}, "notes_on_the_results": {"notes": ["Every transition is moved up by 1.80 eV, which makes the least direct gap 2.60 eV, as in HSE06. That is also its band gap, to within 0.02 eV.", "The transition across r²SCAN's least direct gap is forbidden or nearly so: its Kane energy 2|p|²/m is under 0.01 eV. No transition at that point up to 3.0 eV higher has a mean Kane energy of 1 eV.", "Up to 10 eV, the mean ε₂, smoothed by 0.1 eV, has peaks of 0.32 at 4.3 eV, 1.5 at 6.3 eV, 1.7 at 6.8 eV and 2.8 at 9.3 eV.", "The mean index rises by 0.0459 from 656 to 486 nm, for an Abbe number of 14.3, which doesn't count, since the crystal absorbs at or near those wavelengths.", "Sunlight (AM1.5G) offers 5.1 mA/cm² above the band gap of 2.59 eV, of which a film 500 nm thick on a mirror, with no reflection at its front, absorbs 0.8. With only the radiative loss of a perfect absorber with that gap, a film's efficiency would be 1.6%. That is as uncertain as the absorption near the edge.", "The shift exceeds the gap that it corrects, so the strength of the absorption near the edge is uncertain. Where that absorption is strong, the index is uncertain too, even at long wavelengths. In a magnet one shift for all transitions is crude, and those within an ion's own shell, which colour many such crystals, are missing.", "The remaining notes are on the crystal's structure and ground state.", "The magnetic order is undecided, since the lowest states are too close to rank with confidence.", "Without a U, the gap in r²SCAN of a compound with moments on an open d shell can be several times too narrow.", "The ground state leaves out spin–orbit coupling, which is strong on Ru, and can change or remove the moments, and with them the order and any gap."]}, "run_times": {"this_property": ["HSE06 single point with band energies (22 atoms, 3×3×3 k-mesh, bands at 8 k-points, spin-polarised): 61 s on 16 vCPUs (Intel Xeon).", "r²SCAN single point with independent-particle optics (22 atoms, 5×5×5 k-mesh, 189 bands, k·p interpolation between the k-points, spin-polarised): 42 s on 16 vCPUs (AMD EPYC).", "r²SCAN single point with independent-particle optics (22 atoms, 5×5×5 k-mesh, 1 k-point for the optics, 39 empty bands, spin-polarised): 45 s on 16 vCPUs (Intel Xeon).", "Together these used 39 vCPU-minutes."]}}